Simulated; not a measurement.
{"formula": "WO3", "space_group": "Im-3", "property": "Seebeck coefficient against doping and temperature", "of": {"carriers": "electrons"}, "method": {"name": "Boltzmann equation at a constant relaxation time, on r²SCAN's bands with spin–orbit coupling", "program": "The DFT code and BoltzTraP2 26.3.1", "known_error": "In our only tests with gaps over 1 eV in r²SCAN, on three oxides and TiCoSb, whose gaps reach 2.2 eV, it fell short of all 14 measured coefficients, typically by a third."}, "notes": ["BoltzTraP2 interpolated the bands from 194 k-points that symmetry leaves distinct, and misses further points near the edges by about 1 meV.", "Each mass is that of one parabolic band with as many electrons and the same conductivity or Seebeck coefficient. Those are of the electrons alone, and count the undoped crystal's own among them.", "While one sign of carrier conducts, the coefficient depends on how the relaxation time changes with energy, and not on its length. The second set of values has scattering in proportion to the density of states, which in doped crystals missed measurements by more, nearly always falling short, and sometimes had the wrong sign.", "Doping only moves the Fermi level in the static crystal's bands, which is crude at 10²¹ per cm³. Phonon drag and polarons are left out, and whether the crystal can be so doped or so heated isn't calculated.", "The remaining notes are on the crystal's structure and ground state.", "The gap in r²SCAN is typically 20 to 30% too narrow, by our tests.", "With spin–orbit coupling a gap in r²SCAN is usually too narrow, so it needn't be nearer the real one than the gap without."], "caution": "Some of these results are doubtful; see the notes after them.", "values": {"net_doping_per_cm3": [1e+18, 1e+19, 1e+20, 1e+21], "seebeck_coefficient_microvolt_per_K": {"300 K": [-423, -235, -113, -45], "600 K": [-571, -377, -212, -81], "900 K": [-607, -458, -273, -110]}, "seebeck_coefficient_with_scattering_by_density_of_states_microvolt_per_K": {"300 K": [-350, -164, -33, -37], "600 K": [-456, -262, -101, -61], "900 K": [-517, -340, -166, -80]}, "conductivity_over_relaxation_time_1e18_per_ohm_m_s": {"300 K": [0.089, 0.88, 8.2, 77], "600 K": [0.083, 0.83, 8.0, 75], "900 K": [0.1, 0.79, 7.8, 73]}, "undoped_seebeck_coefficient_microvolt_per_K": {"600 K": -805, "900 K": -565}, "undoped_seebeck_coefficient_with_scattering_by_density_of_states_microvolt_per_K": {"600 K": -865, "900 K": -583}, "undoped_conductivity_over_relaxation_time_1e18_per_ohm_m_s": {"600 K": 0.00074, "900 K": 0.047}, "undoped_carriers_of_each_sign_per_cm3": {"600 K": 8200000000000000.0, "900 K": 5.5e+17}, "fermi_level_above_the_conduction_band_bottom_eV": {"300 K": [-0.06, 0.01, 0.12, 0.32], "600 K": [-0.18, -0.06, 0.08, 0.32], "900 K": [-0.33, -0.17, 0.03, 0.3]}, "conductivity_mass_in_electron_masses": {"300 K": [0.32, 0.32, 0.34, 0.37], "600 K": [0.34, 0.34, 0.35, 0.38], "900 K": [0.36, 0.36, 0.36, 0.39]}, "seebeck_mass_in_electron_masses": {"300 K": [0.58, 0.6, 0.9, 1.5], "600 K": [0.91, 0.94, 1.1, 1.4], "900 K": [1.2, 1.2, 1.3, 1.3]}, "highest_power_factor_over_relaxation_time_1e10_W_per_m_K2_s": {"300 K": 22, "600 K": 59, "900 K": 95}, "doping_at_that_power_factor_per_cm3": {"300 K": 5e+20, "600 K": 5e+20, "900 K": 6e+20}, "seebeck_coefficient_at_that_power_factor_microvolt_per_K": {"300 K": -78, "600 K": -121, "900 K": -144}, "with_a_coefficient_of_at_least_100_microvolt_per_K": {"highest_power_factor_over_relaxation_time_1e10_W_per_m_K2_s": {"300 K": 16}, "doping_at_that_power_factor_per_cm3": {"300 K": 2e+20}, "seebeck_coefficient_at_that_power_factor_microvolt_per_K": {"300 K": -100}}, "gap_of_these_bands_eV": 1.09}, "structure": {"cell": {"a": 7.476}, "sites": [["W", "8c", 0.25, 0.25, 0.25], ["O", "24g", 0, 0.2159, 0.2802]], "relaxed_in": "r²SCAN", "starting_structure": "a calculated one from the Materials Project"}, "ground_state": {"method": "r²SCAN", "program": "dft", "energy_above_hull_meV_per_atom": 41, "magnetic_order": "none"}, "notes_on_the_results": {"notes": ["The undoped crystal's own electrons and holes change the coefficient by 10 μV/K or more up to 10¹⁸ per cm³ at 900 K, and the second set's often at heavier doping and lower temperature too. Those values hang on the gap, and on giving electrons and holes the same relaxation time. r²SCAN usually makes a gap too narrow. HSE06 gives these bands a gap of 1.89 eV.", "The bands have a gap of 1.09 eV, against a gap of 1.28 eV without spin–orbit coupling.", "Within 0.3 eV of their bottom, the conduction bands have minima at Γ (one valley, shared by 2 bands), at H (one valley, 0.20 eV higher) and at H (one valley, shared by 2 bands, 0.26 eV higher). Valleys with a barrier of under 15 meV between them count as one.", "The undoped values hang on the gap, and the coefficient above all on the assumption that electrons and holes have the same relaxation time. At 600 K they hold only for a perfect crystal, since a real one's defects can outnumber so few carriers. At 600 K the coefficient can be tens of μV/K off, since the sums count no state over 18 kT from the Fermi level. At 300 K the gap is too wide for the sums to give them.", "The highest power factor is sought among the dopings of 10¹⁷ to 10²¹ per cm³ that give the coefficient the carriers' own sign, and leave the Fermi level within 0.5 eV of the gap. At 300 K its coefficient is under 100 μV/K in size, so the carriers' own conduction of heat would leave a poor thermoelectric.", "The remaining notes are on the crystal's structure and ground state.", "The crystal lies 41 meV per atom above another structure of this formula, a measured one (COD 2106293) in space group P-1."]}, "run_times": {"this_property": ["r²SCAN+SOC single point with band energies, 4 runs (16 atoms, 4×4×4 k-mesh): from 7 s (bands at 11 k-points) to 27 s (bands at 90 k-points) on 16 vCPUs (AMD EPYC), summing to 65 s.", "BoltzTraP2, band interpolation and Boltzmann transport (16 atoms, 15 bands, 194 irreducible k-points): 9 s on 4 vCPUs (AMD EPYC).", "BoltzTraP2, band interpolation and search for valleys (16 atoms, 15 bands, 194 irreducible k-points): 6 s on 4 vCPUs (AMD EPYC).", "Together these used 18 vCPU-minutes."]}}